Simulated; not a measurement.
{"formula": "CoPS3", "space_group": "C2/m", "property": "sound speeds, the Debye temperature, and rough estimates of the thermal conductivity", "method": {"name": "Christoffel's equation for sound, starting from the crystal as relaxed in rVV10", "program": "VASP 6.6.1", "run_in": "rVV10", "by_quantity": ["Debye temperature, longitudinal speed of sound, transverse speed of sound: rVV10, from the elastic constants"], "in_general": "The elastic constants, from strained cells in the ground state's own method, give the speeds and the Debye temperature. Cahill's model gives the conductivity of a glass, and Slack's formula a rough one for the crystal, with no scattering calculated and the anharmonicity guessed from Poisson's ratio. In our test on 51 measured crystals, with r²SCAN's elastic constants, Slack's was typically off by a factor of 2.6, either way. The ground state's own program gives the stresses. Our own scripts fit the elastic constants to them, and apply the published formulas.", "caveats": ["The ground state's runs didn't search the filling of the open d or f shell, so a state of lower energy, perhaps with a gap, may have been missed."]}, "structure": {"cell": {"a": 5.831, "b": 10.096, "c": 6.466, "beta": 107.83}, "sites": [["Co", "4g", 0, 0.1673, 0], ["P", "4i", 0.4382, 0, 0.8211], ["S", "4i", 0.2265, 0, 0.2355], ["S", "8j", 0.2424, 0.1773, 0.7641]], "relaxed_in": "rVV10", "starting_structure": "a calculated one from the Materials Project"}, "values": {"longitudinal_sound_speed_of_a_polycrystal_in_km/s": 4.72, "shear_sound_speed_of_a_polycrystal_in_km/s": 2.58, "Debye_mean_of_the_sound_speeds_in_km/s": 2.48, "highest_sound_speed_in_any_direction_in_km/s": 6.69, "lowest_sound_speed_in_any_direction_in_km/s": 1.34, "acoustic_impedance_of_a_polycrystal_in_MRayl": 16.1, "Debye_temperature_from_the_elastic_constants_in_K": 281, "least_lattice_thermal_conductivity_at_300_K_by_Cahill's_model_in_W/(m_K)": 0.74, "lattice_thermal_conductivity_at_300_K_by_Slack's_formula_in_W/(m_K)": null}, "notes_on_the_results": {"notes": ["Sound, from the elastic constants by VASP's rVV10: in a polycrystal 4.72 km/s lengthwise and 2.58 in shear, from a bulk modulus of 45.6 GPa, a shear modulus of 22.8 GPa and a density of 3.41 g/cm³. Its acoustic impedance is 16.1 MRayl.", "The three waves' speeds in km/s are 6.66, 3.92 and 1.62 along a; 6.67, 3.93 and 1.34 along b; 3.48, 2.34 and 1.91 along c. Over all directions they range from 1.34 to 6.69.", "Debye temperature: 281 K, from a mean speed of 2.48 km/s, which is over the single crystal's directions and weights the slowest waves most.", "Cahill's model gives 0.74 W/(m K) at 300 K for the conductivity that its lattice would have as a glass, which is roughly the least that it could have.", "In rVV10 it is a metal, whose electrons carry and scatter heat, so Slack's estimate is left out."]}, "run_times": {"this_calculation": ["The learned potential PET-OMat, finite-difference Hessian to precondition DFT's relaxation, 9 runs (20 atoms): 9 to 13 s each on 4 vCPUs (AMD EPYC), summing to 97 s.", "VASP, rVV10 relaxation in a fixed cell for the elastic constants, 9 runs (20 atoms, 490 k-points, spin-polarised): from 40 min (3 steps) to 5.8 h (7 steps) on 32 vCPUs, summing to 30 h.", "Together these used 950 vCPU-hours."]}}